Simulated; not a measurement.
{"step": "WCl6* + Al* → WCl5* + AlCl*", "face": "W(110)", "about": "Part of a network of reactions for the thermal atomic layer deposition of W on itself. The slab was cut from the crystal at rev-vdW-DF2's lattice (a = 3.172 Å), and is 6.7 Å thick, with its lowest 50% of atoms held. In rev-vdW-DF2's tests of this slab with Cl, CO and an adatom, a finer k-mesh than the energies' moved an energy of adsorption by up to 0.04 eV (2.1%), a wider cell (where the site was the same) by 0.010 eV (0.5%), and more held layers by 0.02 eV (0.8%), where the percentages are of those energies' mean size.", "method": "Plane-wave PAW DFT in our DFT code. rev-vdW-DF2 made the structures and vibrations, from starts that learned potentials proposed, and r²SCAN+rVV10, optB88-vdW and RPBE are single points on those structures. optB88-vdW is close kin to rev-vdW-DF2, so their agreement shows little, and RPBE has no dispersion, so it binds large fragments too weakly. A star marks what is adsorbed. Each fragment is alone in its cell on a clean face, where a film that grows is crowded and rough. Energies are electronic, with no zero-point energy unless they say so. The slab is W64, with its lowest 32 atoms held, in a cell of 1.14 nm² by 25 Å, with a dipole correction. Its k-mesh is 3×3 for structures and 3×3 for energies, which are extrapolated from a Gaussian smearing of 0.2 eV. Each energy had a search for lower electronic states. rev-vdW-DF2's also tested for a magnet, and the other methods have spin only where it found one. Wavenumbers are with the slab held still, so by the reduced mass the stretch of a bond to one of its atoms is too low, by up to about half where that atom is much the lighter. Reactants and products are each at their lowest found, and apart, from runs that aren't among those timed here. For a metal complex that any cycle doses, a whole silane, H2, O2, O3 and N2O, that is only among the forms in which it lands from the gas. Atoms count as bonded within 1.22 times the sum of their covalent radii plus 0.1 Å, and hollows of different stacking aren't told apart.", "search": "The learned potential PET-MAD began 36 scans and 80 guesses with the bonds half made, and refined the lowest, which it also tried at 24 other places. Another learned potential climbed from 32 copies of the lowest tops. DFT tried 3 of the lowest paths, and a lower one may exist. Moves between sites and conformers are taken to be faster than the step. One calculator jumped between all these structures, which is the likely cause of any warning on its trajectory's energy.", "known_errors": ["Against 15 barriers of small molecules on Ru, Rh, Ir and NiAl, derived from measurements (three are those of functionals that match molecular beams, one of them RPBE), the mean absolute error was 0.41 eV (46% of the mean size) in rev-vdW-DF2, 0.50 (55%) in r²SCAN+rVV10, 0.35 (39%) in optB88-vdW and 0.16 (18%) in RPBE. On average rev-vdW-DF2 put the 7 from the gas 0.56 eV (77%) too low, the 5 splittings on the surface 0.29 eV (31%) too low and the 3 recombinations 0.28 eV (22%) too high. In rev-vdW-DF2, 29 differences between them of over 0.2 eV (0.87 on average) were 58% off, and 86% had the right sign. So rev-vdW-DF2 missed our pass mark (0.2 eV and 25%, with differences under 50% off and 85% right in sign). RPBE met it. Trends between faces are barely tested. No measured case had a halogen, a precursor or a large ligand, or was on Mo or a silicide.", "In all 26 whole reactions that were checked against tabulated enthalpies (of metal halides, carbonyls and RuO₄), all four methods put the way from the gaseous precursor to the film too far uphill, by a mean 1.6 to 1.9 eV a molecule (47% to 57% of the mean size). Their spread doesn't show this error, and how it's shared among the steps is unknown.", "A random 162 steps were searched again on PET-MAD alone, about three times as hard and from another seed. In rev-vdW-DF2 its top was over 0.1 eV lower (about 14% of a typical barrier) in 24, and that much higher in 11. Only 10 of the lower ones were converged saddles that lead to the products, and those were at most 0.5 eV lower.", "As a test of the program alone, VASP made r²SCAN+rVV10 single points on the same structures for 1099 steps of smaller fragments without spin. Its barriers differed from our DFT code's by a mean 0.004 eV (0.6% of their mean size), and by at most 0.03."], "outcome": "The top is a saddle that was converged on DFT's forces, with a negative curvature along its mode. DFT relaxations from its two sides gave the structures before and after it. Those could stop at 0.05 eV/Å, so either may be a shelf and no true minimum. The saddle's mode hardly changes the reacting W–Cl or Cl–Al distance, so it's mainly another motion, such as a turn, a slide or an approach to the slab.", "top_above_the_reactants_eV": {"rev-vdW-DF2": -0.03, "r²SCAN+rVV10": 0.02, "optB88-vdW": -0.08, "RPBE": 0.01, "range": "0.10 eV, of values near zero (0.10 eV without RPBE)"}, "reaction_energy_eV": {"rev-vdW-DF2": -3.81, "r²SCAN+rVV10": -3.92, "optB88-vdW": -3.65, "RPBE": -3.47, "range": "0.45 eV, 12% of their mean size (0.27 eV without RPBE)", "signs": "agree"}, "rates": {"about": "By transition-state theory, at kT/h over the highest in free energy of the top and the two sides, with no tunnelling, diffusion or count of equivalent paths. Where two fragments meet, a constant is per site, and is to be multiplied by both coverages. The adsorbate's atoms vibrate harmonically on a rigid slab, with imaginary modes and those under 50 cm⁻¹ raised to that, which understates the entropy of what is loosely bound.", "°C": [200, 300, 400], "forward": {"rev-vdW-DF2_zero_point_change_to_the_top_eV": -0.01, "rev-vdW-DF2_prefactor_over_the_top_at_300_°C_per_s": "1.6e+12", "log10_rate_constant_per_s": {"rev-vdW-DF2": [12.6, 12.6, 12.5], "r²SCAN+rVV10": [12.0, 12.1, 12.1], "optB88-vdW": [13.0, 13.0, 12.9], "RPBE": [12.2, 12.2, 12.2], "range": [1.0, 0.9, 0.8], "range_without_RPBE": [1.0, 0.9, 0.8]}}, "backward": {"rev-vdW-DF2_zero_point_change_to_the_top_eV": -0.01, "rev-vdW-DF2_prefactor_over_the_top_at_300_°C_per_s": "2.4e+12", "log10_rate_constant_per_s": {"rev-vdW-DF2": [-27.7, -20.7, -15.8], "r²SCAN+rVV10": [-29.6, -22.2, -17.1], "optB88-vdW": [-25.7, -18.9, -14.3], "RPBE": [-24.5, -18.1, -13.6], "range": [5.1, 4.1, 3.5], "range_without_RPBE": [3.9, 3.3, 2.8]}}}, "in_rev-vdW-DF2": {"apart": {"WCl6*": "Cl to 2 W (×2); Cl to 1 W", "Al*": "Al to 4 W", "AlCl*": "Al to 4 W", "WCl5*": "W to 4 W; Cl to 1 W (×2); Cl to 2 W (×2)"}, "along_the_path": {"before": {"eV_against_the_top_on_the_structures_mesh": -0.08, "parting_W1–Cl4_Å": 2.28, "forming_Cl4–Al8_Å": 6.33, "bonded": "Cl to 1 W (×2); Cl to 2 W; Al to 4 W"}, "top": {"eV_against_the_top_on_the_structures_mesh": 0.0, "parting_W1–Cl4_Å": 2.28, "forming_Cl4–Al8_Å": 6.18, "bonded": "Cl to 1 W (×2); Cl to 2 W; Al to 4 W"}, "after": {"eV_against_the_top_on_the_structures_mesh": -4.81, "parting_W1–Cl4_Å": 3.87, "forming_Cl4–Al8_Å": 2.12, "bonded": "W to 4 W; Cl to 3 W (×2); Cl to 2 W (×2); Al to 4 W"}}, "at_the_top": {"bonds_to_the_slab_Å": {"Cl2–W(s)": [2.49], "Cl3–W(s)": [2.52, 2.67], "Cl7–W(s)": [2.5], "Al8–W(s)": [2.58, 2.59, 2.89, 2.96]}, "own_bonds_Å": {"W1–Cl2": 2.44, "W1–Cl3": 2.6, "W1–Cl4": 2.28, "W1–Cl5": 2.28, "W1–Cl6": 2.29, "W1–Cl7": 2.49}, "bader_charge_e": -0.52, "bader_charges_e": {"W1": 1.9, "Cl2": -0.56, "Cl3": -0.61, "Cl4": -0.46, "Cl5": -0.45, "Cl6": -0.47, "Cl7": -0.59, "Al8": 0.71}, "work_function_eV": {"clean": 5.02, "with_it": 5.46}, "d_band_centre_of_the_bonded_atoms_when_clean_eV": 0.0, "moment_of_the_cell_μB": 1.73, "largest_move_of_a_slab_atom_Å": 0.11, "wavenumbers_cm-1": "37i 23 36 50 60 72 95 100 105 125 127 136 141 155 175 198 208 240 243 262 285 348 351 370", "structure_Å": "W1 0.00 0.00 3.95; Cl2 -1.93 0.54 2.55; Cl3 0.35 -1.93 2.24; Cl4 -1.23 -1.51 5.15; Cl5 -0.35 1.76 5.35; Cl6 2.10 -0.60 4.64; Cl7 1.09 1.57 2.35; Al8 3.78 -3.27 1.99; W(s) -1.77 0.66 0.07; W(s) -0.86 -1.94 0.02; W(s) 1.94 -1.95 0.10; W(s) 1.04 0.71 0.00; W(s) 2.78 -4.57 -0.01; W(s) 5.55 -4.48 0.06; W(s) 4.67 -1.88 0.00"}}, "notes": ["WCl6* is taken as it lands from the gas, with no full bond from its W to the slab. A form with one may be much lower, and may be the one in which it lands on another face.", "Past the top further bonds part, to give WCl3* + AlCl* + 2 Cl*, so the path doesn't end at the equation's products, and any backward rate follows only from detailed balance.", "In rev-vdW-DF2, optB88-vdW the top lies below the reactants or the products, so the barrier is only the rise to the higher of those."], "notes_on_the_results": {"doubts": ["The minimum just before the top, with the reactants side by side, lies 0.12 eV below them apart, so the barrier from there is that much higher."]}, "run_times": ["a search for a fragment's poses with the learned potential PET-MAD (71 atoms): 601 s on 16 vCPUs (AMD EPYC).", "a search for a step's saddles with the learned potential PET-MAD (72 atoms): 4,031 s on 16 vCPUs (Intel Xeon).", "a run of our DFT code that needed more memory, 2 runs (72 atoms): 3,468 to 8,014 s each on 16 vCPUs (Intel Xeon).", "rev-vdW-DF2 search for a saddle and its ends in our DFT code, with the learned potential PET-MAD choosing the steps, 2 runs (72 atoms): 3,032 to 5,243 s each on 32 vCPUs (AMD EPYC, Intel Xeon).", "rev-vdW-DF2 relaxation of a slab in our DFT code (64 atoms): 78 s on 16 vCPUs (Intel Xeon).", "rev-vdW-DF2 single point on a slab in our DFT code, with a search for lower electronic states, 3 runs (64 to 72 atoms): 122 to 583 s each on 16 vCPUs (AMD EPYC, Intel Xeon).", "r²SCAN+rVV10 single point on a slab in our DFT code, with a search for lower electronic states, 2 runs (64 to 72 atoms): 151 to 1,214 s each on 16 vCPUs (AMD EPYC).", "optB88-vdW single point on a slab in our DFT code, with a search for lower electronic states, 2 runs (64 to 72 atoms): 45 to 255 s each on 16 vCPUs (AMD EPYC).", "RPBE single point on a slab in our DFT code, with a search for lower electronic states, 2 runs (64 to 72 atoms): 29 to 419 s each on 16 vCPUs (AMD EPYC, Intel Xeon).", "searches for saddles and their ends with a learned potential, and not DFT (72 atoms): 39 s on one shared H100.", "rev-vdW-DF2 force constants of an adsorbate by finite differences in our DFT code, 2 runs (72 atoms): 1,199 to 2,303 s each on 16 vCPUs (AMD EPYC, Intel Xeon)."]}